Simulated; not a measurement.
{"formula": "Y3MgZn", "space_group": "Cmcm", "property": "orbital make-up of the electronic states", "method": {"name": "r²SCAN, with Löwdin's projections of the states", "program": "our DFT code", "known_error": "In our tests on 61 crystals, our DFT code and VASP agreed within 0.05 eV on a centre and 1 point on a share nine times in ten, but another choice of orbitals often changes a share by 10 to 60% of itself, and typically moves a centre by 0.1 eV, or by 0.3 for an early metal's d and 0.7 for a metal's p."}, "notes": ["Our DFT code projects the states on free atoms' orbitals, made orthogonal by Löwdin's method, and our own script averages over energy, so counts and shares are approximate.", "The remaining notes are on the crystal's structure and ground state.", "r²SCAN can give a metal moments that are too large, or that the real one lacks, and can choose the wrong order."], "structure": {"cell": {"a": 5.164, "b": 20, "c": 5.186}, "sites": [["Y", "4c", 0, 0.0628, 0.25], ["Y", "4c", 0, 0.2493, 0.25], ["Y", "4c", 0, 0.4352, 0.25], ["Mg", "4c", 0, 0.8432, 0.25], ["Zn", "4c", 0, 0.6603, 0.25]], "relaxed_in": "r²SCAN", "starting_structure": "a calculated one from the Alexandria database"}, "values": {"filled_shells": null, "shares_at_the_fermi_level_percent": null}, "ground_state": {"method": "r²SCAN", "program": "our DFT code", "energy_above_hull_meV_per_atom": 54, "magnetic_order": "antiferromagnetic"}, "notes_on_the_results": {"notes": ["A run for this analysis departs from the ground state's: a moment differs by 0.28 μB. So one of the two isn't converged, or they are in different states. For that reason its figures, which follow, don't count as the crystal's values. Filled states per atom, of the shells that this analysis covers, with their centre, and in brackets their mean energies around the 10% and the 90% mark: Y 4d, 2.3 electrons at −1.13 eV (−3.24 to −0.17); Zn 3d, 10.0 electrons at −6.94 eV (−6.97 to −6.89). Energies are from the Fermi level, and states are counted down to −17 eV. A shell may have gaps between its marks, and a little weight in a distant band can pull either one far out. The d shell of Y is wide enough to take in part of its neighbours' states, so its count can be too high.", "A run for this analysis departs from the ground state's: a moment differs by 0.28 μB. So one of the two isn't converged, or they are in different states. For that reason its figures, which follow, don't count as the crystal's values. States at the Fermi level, per eV and per atom of each element: Y 4d 1.222 and Zn 3d 0.017. So the states there are 76% Y 4d and 24% in other orbitals. The d shell of Y is wide enough to take in part of its neighbours' states, so its share can be too high. All the states, of both spins, per eV and atom: 0.964 at the Fermi level. Below it they average 1.142 over 0.3 eV and 0.880 over 1.5 eV, and above it 1.029 and 0.779. Within 1.5 eV of the Fermi level, and averaged over about 0.1 eV, that density is highest (1.27) at +0.30 eV, and stays above half of that from −1.53 to +0.58 eV, which reaches beyond those 1.5 eV. It is lowest (0.47) at +0.70 eV."]}, "run_times": {"this_property": ["Our DFT code, r²SCAN single point with density of states, 4 runs (20 atoms, 637-point k-mesh for the density of states, spin-polarised): from 2.6 min (112 k-points) to 5.8 min (396 k-points) on 16 vCPUs (AMD EPYC), summing to 17 min."]}}